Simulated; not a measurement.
{"formula": "KBiTe2O8", "space_group": "C2/c", "property": "spin–orbit splittings at the band edges", "method": {"name": "r²SCAN with spin–orbit coupling", "program": "dft", "known_error": "In our tests on 11 semiconductors with no atom heavier than tellurium, r²SCAN's split-off energies were typically 5% under the measured ones (in Carrier and Wei, arXiv:cond-mat/0403409), while its gaps are usually too narrow, and its spin splittings have had only one test against measurement (Sakano et al., arXiv:1205.3005)."}, "notes": ["The bands, and so the gap, were made self-consistent with spin–orbit coupling, with no atom moved.", "The crystal has an inversion, which with time reversal keeps every level twofold, so no band's spins are split.", "Coordinates of k are in the reciprocal axes of the conventional cell.", "The remaining notes are on the crystal's structure and ground state.", "With spin–orbit coupling a gap in r²SCAN is usually too narrow, so it needn't be nearer the real one than the gap without."], "structure": {"cell": {"a": 10.723, "b": 11.182, "c": 7.317, "beta": 130.04}, "sites": [["K", "4e", 0, 0.2131, 0.25], ["Bi", "4e", 0, 0.8008, 0.25], ["Te", "8f", 0.19, 0.4903, 0.695], ["O", "8f", 0.0194, 0.3943, 0.9731], ["O", "8f", 0.129, 0.087, 0.6756], ["O", "8f", 0.1871, 0.4363, 0.4372], ["O", "8f", 0.2117, 0.1526, 0.1422]], "relaxed_in": "r²SCAN", "starting_structure": "a guess, made by putting other elements into another crystal's structure, and relaxing or resizing it with learned potentials"}, "values": {"r²SCAN_gap_without_the_coupling_eV": 2.47, "r²SCAN_gap_with_the_coupling_eV": 2.34, "valence_top_at": "Γ", "conduction_bottom_at": "near k = (0.06, 0.98, 0.1)", "valence_spin_splitting_meV": 0, "valence_spin_splitting_coefficient_α_eV_Å": 0, "conduction_spin_splitting_meV": 0, "conduction_spin_splitting_coefficient_α_eV_Å": 0}, "ground_state": {"method": "r²SCAN", "program": "dft", "energy_above_hull_meV_per_atom": 0, "magnetic_order": "none"}, "notes_on_the_results": {"notes": ["Without the coupling, neither edge is a threefold level that lies clear of the other bands, so no split-off energy is given.", "The remaining notes are on the crystal's structure and ground state.", "Without spin–orbit coupling, a wide gap in r²SCAN of an oxide of Bi is typically within about 10% of the measured edge of absorption."]}, "run_times": {"this_property": ["r²SCAN+SOC single point with band energies (24 atoms, 32 k-points, with a search for the band edges over many further k-points): 24 s on 16 vCPUs (Intel Xeon)."]}}